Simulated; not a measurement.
{"material": "amorphous C₆₅B₁₈N₁₇ at 2.546 g/cm³", "nominal_atomic_percent": {"B": 18.0, "C": 65.0, "N": 17.0}, "how_its_cells_were_made": "Learned potentials (NEPs) cooled 6 melts of about 101 atoms (starting temperature 4300 to 5000 K) at 11 to 40 K/ps, at the stated density. Of several coolings of each, the amorphous one of lowest energy was annealed by the learned potential PET-MAD. The amorphous ones were 3 from NEP89. VASP, in r²SCAN+rVV10 without spin, then relaxed each glass's atoms at 0 K. Springs hindered gas molecules from forming while it was hot. The density is an input. So fast a quench leaves far more dangling bonds than a real film has, and the composition may really crystallise or unmix.", "cells": 3, "density": {"method": "It's an input.", "g_per_cm3": 2.55}, "pressure": {"method": "The static pressure at that density, in r²SCAN+rVV10 by our DFT code.", "known_error": "It was within 1.5 GPa of VASP's in 19 films. It depends on the quench, and isn't a prediction of a deposited film's stress.", "gpa": 2.6}, "thermal_conductivity": {"method": "Calculated by the harmonic theory of Allen and Feldman, in r²SCAN+rVV10 without spin, by our plane-wave PAW DFT code. That relaxed each cell's atoms again at its volume, to 0.003 eV/Å, and found its force constants by perturbation theory, at 500 eV and the k-point (¼, ¼, ¼). They were interpolated to 4×4×4 wavevectors. The long-ranged forces of the Born charges are left out in every cell, where the filled and empty levels at that k-point, which may be a defect's, lie within 0.5 eV, and the levels there are smeared by 0.05 eV. A mode's diffusivity sums its couplings to the others by the heat flux, and we gave that sum's delta function a Gaussian's standard deviation of 2.5 to 2.7 meV, which is four spacings of the lower half of the modes. The modes have Bose–Einstein statistics, and the structure is frozen at every temperature. Anharmonicity, the long free paths of sound waves, any electrons' heat and a film's interfaces are left out.", "known_error": "It failed its check, and can read far too low. For 17 films of silicon nitride, silicon and carbon at room temperature, it gave a median 0.7 of the measured value, and 0.4 to 1.0 for eight in ten. It told them apart no better than one constant does. Hydrogenated silicon came out at a third of the measured value, and a bulk diamond-like carbon at under a tenth. Three carbon films read 0.8 to 1.5 at room temperature, and 0.4 to 0.9 at 100 K.", "numerical_tests": "In tests on ten networks' cells, more k-points moved the value at 300 K by 1% or less, and the Born charges' forces by up to 3%. Twice the atoms raised silicon's by 11%. VASP's force constants, with our own sum, agreed within about 1% in one cell.", "cautions": ["Some of these results are doubtful; see the notes after them."], "at_300_k_w_per_m_k": 1.89, "its_standard_error_over_the_cells": 0.05, "by_cell_at_300_k_w_per_m_k": {"1": 1.88, "2": 1.99, "3": 1.82}, "thermal_diffusivity_at_300_k_mm2_per_s": 0.952, "by_temperature_w_per_m_k": {"100 K": 0.464, "150 K": 0.847, "200 K": 1.23, "250 K": 1.59, "300 K": 1.89, "400 K": 2.36, "500 K": 2.67, "600 K": 2.88}, "notes_on_the_results": {"cautions": ["In every cell, halving or doubling the Gaussian changes the value at 100 K by 20 to 29%."]}}, "minimum_thermal_conductivity": {"method": "Cahill and Pohl's formula, for comparison, with the speeds of sound from Voigt's averages of VASP's r²SCAN+rVV10 elastic constants. For those a learned potential proposed how the ions follow a strain.", "known_error": "For 17 films, the value at 300 K was a median 0.75 of the measured one, and 0.55 to 1.5 for eight in ten. It told them apart no better than one constant does.", "longitudinal_and_transverse_speeds_km_per_s": [12.4, 7.32], "at_300_k_w_per_m_k": 1.9, "at_high_temperature_w_per_m_k": 3.8}, "thermodynamics": {"method": "Our harmonic sums over the same r²SCAN+rVV10 modes of our DFT code, at constant volume.", "known_error": "They weren't checked against measurements. They leave out anharmonicity, expansion, the glass transition and the configurational entropy.", "heat_capacity_j_per_g_k": {"100 K": 0.124, "150 K": 0.275, "200 K": 0.446, "250 K": 0.618, "300 K": 0.781, "400 K": 1.07, "500 K": 1.29, "600 K": 1.45}, "vibrational_entropy_at_300_k_j_per_k_and_mole_of_atoms": 5.77, "zero_point_energy_mev_per_atom": 157.0}, "vibrations": {"method": "Our sums over the same harmonic r²SCAN+rVV10 modes and Allen–Feldman diffusivities of our DFT code, with the cells pooled. A participation ratio is 1 where all atoms share a mode's energy equally.", "known_error": "They weren't checked against measurements. In four cells of various glasses, VASP's wavenumbers agreed within about 5 cm⁻¹ (root mean square). So small a cell describes the lowest band poorly, and overstates a localised mode's participation ratio.", "columns": ["per cent of the modes", "their mean diffusivity in mm²/s", "per cent of the conductivity at 300 K", "their mean participation ratio at Γ"], "by_wavenumber_per_cm": {"0 to 100": [0.3, 4.672, 4.4, null], "100 to 200": [2.7, 1.72, 12.5, 0.31], "200 to 300": [5.3, 1.188, 15.3, 0.41], "300 to 400": [6.8, 0.972, 14.6, 0.45], "400 to 500": [7.9, 0.881, 13.2, 0.46], "500 to 600": [8.4, 0.9, 12.0, 0.51], "600 to 700": [9.9, 0.823, 10.6, 0.49], "700 to 800": [9.8, 0.739, 7.5, 0.5], "800 to 900": [6.5, 0.824, 4.3, 0.44], "900 to 1000": [5.1, 0.775, 2.5, 0.37], "1000 to 1100": [6.1, 0.553, 1.6, 0.32], "1100 to 1200": [6.8, 0.337, 0.8, 0.31], "1200 to 1300": [7.2, 0.224, 0.4, 0.28], "1300 to 1400": [6.9, 0.165, 0.2, 0.25], "1400 to 1500": [5.0, 0.106, 0.1, 0.19], "1500 to 1600": [3.3, 0.047, 0.0, 0.09], "1600 to 1700": [1.4, 0.016, 0.0, 0.05], "1700 to 1800": [0.2, 0.015, 0.0, 0.04], "1800 to 1900": [0.1, 0.0, 0.0, 0.02], "2000 to 2100": [0.1, 0.001, 0.0, 0.02]}}, "notes_on_the_results": {"remarks": ["3 of the 6 melts ended with crystallites or stacked layers, and are left out."]}, "run_times": ["r²SCAN+rVV10 relaxation, perturbation theory and Allen–Feldman sums in our DFT code, 3 runs (98 to 102 atoms): 295 to 341 s each on 16 vCPUs (AMD EPYC)."]}